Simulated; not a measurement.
{"formula": "NaAgMnI4", "space_group": "I-4", "property": "magnetic ground state among collinear orders", "method": {"name": "r²SCAN+U+rVV10 (U = 1.7 eV on Mn)", "program": "dft", "known_error": "On oxides and halides with a U in our tests, it told rightly whether a magnet has a net moment or is an antiferromagnet in 158 of 184, missed measured ordered moments by 0.3 μB on average, and gave an order to 10 of 11 that really have none. Its competing phases and elements may have used any of our builds. Put on one zero, their energies agreed within 0.13 meV per atom in nine of ten, but about one magnetic run in fifty ended in another state."}, "notes": ["The moments are spins alone, and a site's is that within a sphere whose radius is about 0.4 of its atom's shortest bond.", "The values with spin–orbit coupling rest on a further run, with no atom moved and the spins started along c. All the others leave it out.", "In our tests on five chlorides and bromides, the gap in r²SCAN with a U was up to 1.5 eV too narrow.", "With spin–orbit coupling a gap in r²SCAN+U+rVV10 is usually too narrow, so it needn't be nearer the real one than the gap without."], "caution": "Some of these results are doubtful; see the notes after them.", "values": {"magnetic_order": "ferromagnetic", "kind_of_order_is_decided_in_this_method": false, "net_moment_μB_per_formula_unit": 5.0, "magnetisation_T": 0.22, "site_moments_μB": {"Mn": 4.52}, "with_spin_orbit": {"sizes_of_spin_moments_μB": {"Mn": 4.52}, "net_spin_moment_μB_per_formula_unit": 5.0}, "without_it_on_the_same_k_points": {"sizes_of_spin_moments_μB": {"Mn": 4.52}, "net_spin_moment_μB_per_formula_unit": 5.0}, "list_of_orders": [{"order": "spins opposed in none of the Mn–Mn pairs at 6.70 Å and all at 7.63 Å", "energy_meV_per_magnetic_atom": -0.3}, {"order": "spins opposed in half of the Mn–Mn pairs at 6.70 Å and half at 7.63 Å", "energy_meV_per_magnetic_atom": -0.2}, {"order": "spins opposed in all of the Mn–Mn pairs at 6.70 Å and half at 7.63 Å", "energy_meV_per_magnetic_atom": 0.0}, {"order": "parallel spins", "energy_meV_per_magnetic_atom": 0}]}, "structure": {"cell": {"a": 6.698, "c": 11.973}, "sites": [["Na", "2a", 0, 0, 0], ["Ag", "2c", 0, 0.5, 0.25], ["Mn", "2b", 0, 0, 0.5], ["I", "8g", 0.2169, 0.2425, 0.6358]], "relaxed_in": "r²SCAN+U+rVV10 (U = 1.7 eV on Mn)", "starting_structure": "a calculated one, made by putting other elements into a structure from the Materials Project or the Crystallography Open Database and relaxing it with the learned potential PET-OMat"}, "ground_state": {"method": "r²SCAN+U+rVV10", "program": "dft", "energy_above_hull_meV_per_atom": 67}, "notes_on_the_results": {"notes": ["By their coarse meshes of k-points, the list's energies can be several meV off.", "The lowest orders that were compared lie within 1 meV per magnetic atom of each other, so in this method the crystal would order only below about 10 K, if at all, unless other pairs of spins couple more strongly.", "The magnetic order is undecided, since the lowest states are too close to rank with confidence. One of them has opposed spins and no net moment, and the values are for another.", "No state is clearly lower than this one, of those found from four collinear starts. The list's distances and energies, per Mn, are from rougher runs with fewer k-points, on the structure relaxed from parallel spins. With the full k-points, and relaxed only where that promised a gain, the best other state lies 0.2 meV per Mn lower. That is so slight that parallel spins are shown by convention. The gap depends on the order: in r²SCAN+U+rVV10 and on the same k-points, another state, with opposed spins and no net moment, has a gap that is 0.29 eV wider."]}}